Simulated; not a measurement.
{"formula": "AgRhSe4", "space_group": "P2/m", "property": "Bader charges", "method": {"name": "r²SCAN, with Bader's analysis of the density", "program": "our DFT code", "known_error": "In our tests on over 100 crystals, our DFT code's and VASP's mean charges of an element differed by 0.01 e in the median, and by about 0.3 e at most, in perchlorates, where our DFT code's match a calculation with all the electrons."}, "notes": ["Sites are numbered by element in the order of the structure's list, and are given only where an element's atoms differ by 0.05 e or more.", "A Bader charge is not an oxidation state: in a salt it's usually smaller, and in an alloy it also counts how the atoms share the space.", "Our own script averages the atoms' charges, and gives any maximum of the density on a bond between two like atoms of a non-metal or metalloid to those atoms.", "Electrons between the atoms, as in an electride, count as an atom's unless the density has a maximum there.", "The remaining notes are on the crystal's structure and ground state.", "r²SCAN puts Cu's and Ag's filled d levels too high, so such a compound's gap is typically 0.6 to 1.1 eV too narrow, and can close."], "structure": {"cell": {"a": 4.875, "b": 3.75, "c": 7.198, "beta": 92.73}, "sites": [["Ag", "1a", 0, 0, 0], ["Rh", "1f", 0, 0.5, 0.5], ["Se", "2m", 0.2966, 0, 0.3962], ["Se", "2n", 0.2161, 0.5, 0.8191]], "relaxed_in": "r²SCAN", "starting_structure": "a calculated one from the Alexandria database"}, "values": {"mean_charges_e": {"Ag": 0.4, "Rh": 0.33, "Se": -0.18}, "charges_of_unlike_sites_e": {"Se1": -0.1, "Se2": -0.26}, "mean_basin_volumes_Å3": {"Ag": 19.3, "Rh": 15.6, "Se": 24.1}}, "ground_state": {"method": "r²SCAN", "program": "our DFT code", "energy_above_hull_meV_per_atom": 34, "magnetic_order": "none"}, "run_times": {"this_property": ["Our DFT code, r²SCAN single point with Bader charges (6 atoms, 660 k-points): 35 s on 4 vCPUs (AMD EPYC)."]}}